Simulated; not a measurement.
{"material": "Ti₃Au on CdS(10-10)", "family": "metallic compounds on III–V and II–VI semiconductors", "design": {"semiconductor": "CdS", "face": "(10-10)", "contact": "Ti3Au"}, "name": "Ti₃Au on CdS(10-10)", "semiconductor": "CdS", "semiconductor_face": "(10-10)", "contact": "Ti3Au", "contact_structure": "relaxed from COD 1510314", "contact_space_group": "Pm-3n", "spin": "none, so any magnetic order is left out", "terminating_element": null, "segregated_element": null, "method": "Periodic cells of alternating semiconductor and contact, each with two interfaces and its own orientation of the contact, which takes the strain. The learned potential PET-MAD chose each cell's endings and arrangement. Our DFT code then relaxed all but the semiconductor's middle in r²SCAN (PAW, 480 eV). A barrier joins r²SCAN's Fermi level to the bulk's HSE06 band edges through the electrostatic potential in that middle, with spin–orbit coupling in the valence edge. It and the interface energy are means of the cell's two interfaces. The interface energy is against the bulk semiconductor and the strained contact, whose strain energy is the learned potential's, at the chemical potentials given, which are in the middle of any range that is left free, and against the pure element for any added atoms. That with no reservoir has each cell at the potentials that favour it least, of those that the two crystals allow. A relaxation has settled once its forces are under 0.12 eV/Å and the next step promises under 0.03 eV, or once they are under 0.35 eV/Å and two steps have gained under 0.03 eV.", "check_against_measurements": {"summary": "This method failed its comparison with measurements on such contacts. Against 47 published barriers of cleanly laid contacts on III–V crystals, nearly all pure metals and two on an antimony-covered face, it was 0.30 eV off (root mean square), and 0.19 eV too low on average. The difference between two contacts on one crystal was 0.22 eV off, which is worse than the 0.17 eV of predicting none, though the difference between two semiconductors under one metal did beat that. These compounds, the ordered alloys and interface energies are unchecked. So these values are this method's, and aren't known to be a real contact's.", "properties": {}}, "notes": ["every interface is clean and at 0 K; the search lets the outer 3 to 4 Å of each crystal mix, which for a reactive metal can take up most or all of the contact, as that may be only 11 Å thick", "the search is short and can miss the lowest arrangement, and the barriers have no image lowering or band bending", "the k-mesh is shifted to leave out the zone's centre, so states at a band's very edge aren't sampled; a negative barrier means that the Fermi level lies in the band, and its size is rough", "VASP supplied the band edges' small steps from the k-mesh to the true extrema, and the spin–orbit shift", "the comparison with measurements above has no II–VI crystal; in a separate one, electron barriers on ZnS, ZnTe and CdTe were nearly 0.4 eV too low"], "caution": "Some of these results are doubtful; see the notes after them.", "electron_barrier_eV": 0.14, "hole_barrier_eV": 2.02, "hse06_band_gap_eV": 2.16, "interface_energy_J_per_m2": -0.45, "interface_energy_with_no_reservoir_J_per_m2": 0.34, "values_are": "means over the cells", "cells_without_a_result": 0, "barrier_standard_error_eV": 0.14, "barrier_standard_error_is": "from the 0.14 eV by which such a contact's cells usually scatter", "chemical_potentials_against_the_elements_eV": {"Cd": -0.81, "S": -0.81, "Ti": -0.27, "Au": -0.8}, "cells": [{"contact_face": "(111)", "contact_strains_percent": [0.5, -5.7], "area_angstrom2": 84.8, "formula": "Au16Cd35S43Ti55", "electron_barrier_eV": 0.14, "hole_barrier_eV": 2.02, "interface_energy_J_per_m2": -0.45, "depth_of_the_deepest_atom_whose_bonding_differs_from_the_bulks_angstrom": 4.1, "k_mesh": [4, 2, 1], "largest_force_eV_per_angstrom": 0.109, "relaxation_settled": true, "thickest_mixed_layer_angstrom": 0.1, "contact_atoms": 71, "contact_atoms_over_3.6_angstrom_from_the_semiconductors": 43, "structure_from_the_learned_potential": {"lattice_angstrom": [[0.0, 6.778, 0.0], [-12.511, 0.0, 0.0], [1.982, -0.427, 36.422]], "species": ["Ti", "Ti", "Ti", "Ti", "Ti", "Ti", "Au", "Au", "Ti", "Ti", "Ti", "Ti", "Ti", "Ti", "Au", "Au", "Ti", "Ti", "Ti", "Ti", "Ti", "Ti", "S", "S", "S", "Ti", "S", "S", "S", "Cd", "S", "Cd", "Cd", "Cd", "Cd", "S", "S", "Cd", "S", "Cd", "S", "Cd", "S", "Cd", "S", "Cd", "S", "Cd", "S", "Cd", "S", "Cd", "S", "Cd", "S", "Cd", "S", "Cd", "S", "Cd", "S", "Cd", "S", "Cd", "S", "Cd", "S", "Cd", "S", "Cd", "S", "Cd", "S", "Cd", "S", "Cd", "S", "Cd", "S", "Cd", "S", "Cd", "S", "Cd", "S", "Cd", "S", "Cd", "Cd", "S", "S", "S", "Cd", "Cd", "Cd", "S", "S", "S", "S", "S", "Ti", "S", "Ti", "Ti", "Ti", "Ti", "Ti", "Au", "Au", "Ti", "Ti", "Ti", "Ti", "Ti", "Ti", "Au", "Au", "Ti", "Ti", "Ti", "Ti", "Ti", "Ti", "Au", "Au", "Ti", "Ti", "Ti", "Ti", "Ti", "Ti", "Au", "Au", "Ti", "Ti", "Ti", "Ti", "Ti", "Ti", "Au", "Au", "Ti", "Ti", "Ti", "Ti", "Ti", "Ti", "Au", "Au"], "cartesian_positions_angstrom": [[-4.022, 5.047, -15.562], [-7.024, 1.778, -15.571], [-8.565, 5.882, -15.563], [-0.84, 5.163, -15.516], [-10.274, 1.665, -15.531], [-2.338, 2.619, -15.466], [-0.286, 0.895, -14.608], [-6.565, 4.244, -14.622], [-2.921, 6.926, -14.171], [-9.26, 3.46, -14.136], [-10.759, 5.846, -14.087], [-5.881, 6.792, -14.042], [-12.228, 3.493, -14.03], [-4.461, 2.433, -13.955], [-8.609, 0.843, -13.618], [-2.538, 4.454, -13.317], [-1.763, 1.951, -12.433], [-8.355, 5.167, -12.345], [-11.057, 1.643, -12.364], [-0.477, 5.924, -12.29], [-6.694, 2.471, -12.369], [-5.19, 4.759, -12.12], [-6.683, 6.852, -11.763], [-9.059, 2.949, -11.761], [-10.602, 6.127, -11.685], [-3.901, 7.064, -11.63], [-12.468, 3.477, -11.599], [-4.316, 2.559, -11.492], [-1.628, 0.416, -10.51], [-2.44, 4.422, -10.434], [-4.638, 5.712, -9.817], [-10.75, 2.447, -9.563], [-6.708, 3.895, -9.85], [-10.478, 0.117, -8.154], [-6.128, -0.209, -7.507], [-1.996, 4.172, -7.962], [-10.433, 4.332, -7.893], [-1.978, 6.753, -7.85], [-6.36, 4.04, -7.419], [-8.586, 3.244, -6.514], [-8.338, 0.72, -6.71], [-4.021, 3.397, -6.625], [-4.032, 0.838, -6.633], [-12.462, 3.413, -6.611], [-12.48, 0.85, -6.609], [-4.17, 0.003, -4.214], [-4.17, 4.226, -4.214], [-12.511, 0.003, -4.214], [-12.511, 4.226, -4.214], [-8.341, 0.003, -4.214], [-8.341, 4.226, -4.214], [-6.256, 3.392, -3.01], [-6.256, 0.837, -3.01], [-2.085, 3.392, -3.01], [-2.085, 0.837, -3.01], [-10.426, 3.392, -3.01], [-10.426, 0.837, -3.01], [-2.085, 0.003, -0.602], [-2.085, 4.226, -0.602], [-10.426, 0.003, -0.602], [-10.426, 4.226, -0.602], [-6.256, 0.003, -0.602], [-6.256, 4.226, -0.602], [-4.17, 3.392, 0.602], [-4.17, 0.837, 0.602], [-12.511, 3.392, 0.602], [-12.511, 0.837, 0.602], [-8.341, 3.392, 0.602], [-8.341, 0.837, 0.602], [-12.511, 0.003, 3.01], [-12.511, 4.226, 3.01], [-8.341, 0.003, 3.01], [-8.341, 4.226, 3.01], [-4.17, 0.003, 3.01], [-4.17, 4.226, 3.01], [-2.085, 3.392, 4.214], [-2.085, 0.837, 4.214], [-10.426, 3.392, 4.214], [-10.426, 0.837, 4.214], [-6.256, 3.392, 4.214], [-6.256, 0.837, 4.214], [-10.348, 0.013, 6.605], [-10.448, 4.212, 6.664], [-6.314, 0.064, 6.67], [-6.166, 4.236, 6.661], [-2.147, -0.054, 6.562], [-2.096, 4.171, 6.607], [-8.284, 3.172, 7.378], [-0.028, 3.253, 7.694], [-4.128, 0.809, 7.839], [-0.023, 0.715, 7.787], [-8.396, 0.799, 7.925], [-4.091, 3.335, 8.044], [-4.122, 5.586, 9.625], [-12.352, 6.689, 10.11], [-0.557, 3.954, 10.187], [-6.317, 0.207, 10.264], [-6.874, 3.069, 11.019], [-10.306, 2.484, 11.026], [-9.045, 5.659, 11.058], [-8.302, 1.184, 11.545], [-2.657, 0.445, 11.617], [-11.168, 4.637, 11.704], [-2.239, 4.639, 11.754], [-5.058, 1.457, 11.807], [-6.653, 5.304, 11.8], [-0.262, 2.22, 11.868], [-4.558, 3.907, 12.785], [-10.986, 0.382, 12.782], [-1.03, 6.4, 13.319], [-2.489, 2.15, 13.374], [-7.278, 2.971, 13.436], [-10.26, 2.981, 13.43], [-4.08, 6.459, 13.479], [-8.784, 5.452, 13.445], [-6.709, 0.425, 13.984], [-0.428, 3.871, 14.017], [-9.292, 1.23, 14.819], [-12.476, 1.31, 14.86], [-4.639, 2.139, 14.851], [-6.179, 4.698, 14.888], [-2.999, 4.682, 14.876], [-10.906, 5.503, 14.87], [-8.787, 3.811, 15.658], [-2.513, 0.467, 15.641], [-6.708, 2.114, 16.35], [-0.435, 5.536, 16.361], [-8.247, 6.374, 16.358], [-1.97, 3.02, 16.352], [-5.147, 6.406, 16.356], [-11.392, 3.008, 16.369], [-4.596, 3.845, 17.119], [-10.859, 0.452, 17.119], [-7.208, 4.663, 17.873], [-0.937, 1.31, 17.877], [-8.776, 2.117, 17.873], [-2.508, 5.546, 17.87], [-4.064, 1.304, 17.862], [-10.34, 4.676, 17.886], [-6.673, 0.437, 18.634], [-0.42, 3.854, 18.64], [-4.56, 5.528, 19.379], [-10.831, 2.14, 19.418], [-6.148, 2.994, 19.358], [-12.386, 6.425, 19.402], [-3.026, 3.006, 19.416], [-9.297, 6.383, 19.4], [-2.484, 0.463, 20.104], [-8.766, 3.825, 20.096]]}, "structure_relaxed_in_r2scan": {"lattice_angstrom": [[0.0, 6.778, 0.0], [-12.511, 0.0, 0.0], [1.991, -0.435, 36.46]], "species": ["Ti", "Ti", "Ti", "Ti", "Ti", "Ti", "Au", "Au", "Ti", "Ti", "Ti", "Ti", "Ti", "Ti", "Au", "Au", "Ti", "Ti", "Ti", "Ti", "Ti", "Ti", "S", "S", "S", "Ti", "S", "S", "S", "Cd", "S", "Cd", "Cd", "Cd", "Cd", "S", "S", "Cd", "S", "Cd", "S", "Cd", "S", "Cd", "S", "Cd", "S", "Cd", "S", "Cd", "S", "Cd", "S", "Cd", "S", "Cd", "S", "Cd", "S", "Cd", "S", "Cd", "S", "Cd", "S", "Cd", "S", "Cd", "S", "Cd", "S", "Cd", "S", "Cd", "S", "Cd", "S", "Cd", "S", "Cd", "S", "Cd", "S", "Cd", "S", "Cd", "S", "Cd", "Cd", "S", "S", "S", "Cd", "Cd", "Cd", "S", "S", "S", "S", "S", "Ti", "S", "Ti", "Ti", "Ti", "Ti", "Ti", "Au", "Au", "Ti", "Ti", "Ti", "Ti", "Ti", "Ti", "Au", "Au", "Ti", "Ti", "Ti", "Ti", "Ti", "Ti", "Au", "Au", "Ti", "Ti", "Ti", "Ti", "Ti", "Ti", "Au", "Au", "Ti", "Ti", "Ti", "Ti", "Ti", "Ti", "Au", "Au", "Ti", "Ti", "Ti", "Ti", "Ti", "Ti", "Au", "Au"], "cartesian_positions_angstrom": [[-4.026, 5.085, -15.586], [-7.041, 1.783, -15.627], [-8.599, 5.893, -15.63], [-0.859, 5.18, -15.504], [-10.285, 1.687, -15.593], [-2.356, 2.621, -15.46], [-0.298, 0.888, -14.616], [-6.574, 4.257, -14.689], [-2.962, 6.904, -14.15], [-9.222, 3.444, -14.154], [-10.782, 5.858, -14.115], [-5.935, 6.826, -14.066], [-12.21, 3.507, -14.071], [-4.482, 2.464, -13.965], [-8.622, 0.836, -13.707], [-2.514, 4.434, -13.364], [-1.768, 1.95, -12.481], [-8.31, 5.175, -12.394], [-11.013, 1.688, -12.449], [-0.484, 5.823, -12.242], [-6.681, 2.407, -12.436], [-5.137, 4.856, -12.239], [-6.633, 6.84, -11.749], [-8.999, 2.952, -11.747], [-10.583, 6.17, -11.739], [-4.015, 7.173, -11.626], [-12.43, 3.427, -11.613], [-4.385, 2.661, -11.474], [-1.667, 0.468, -10.542], [-2.4, 4.415, -10.432], [-4.567, 5.72, -9.8], [-10.727, 2.386, -9.563], [-6.644, 4.02, -9.955], [-10.459, 0.111, -8.101], [-6.109, -0.212, -7.54], [-1.992, 4.187, -7.902], [-10.425, 4.326, -7.899], [-1.978, 6.768, -7.873], [-6.386, 4.033, -7.495], [-8.583, 3.245, -6.525], [-8.299, 0.722, -6.676], [-4.053, 3.41, -6.637], [-4.037, 0.85, -6.627], [-12.446, 3.409, -6.618], [-12.493, 0.854, -6.587], [-4.17, 0.003, -4.214], [-4.17, 4.226, -4.214], [-12.511, 0.003, -4.214], [-12.511, 4.226, -4.214], [-8.341, 0.003, -4.214], [-8.341, 4.226, -4.214], [-6.256, 3.392, -3.01], [-6.256, 0.837, -3.01], [-2.085, 3.392, -3.01], [-2.085, 0.837, -3.01], [-10.426, 3.392, -3.01], [-10.426, 0.837, -3.01], [-2.085, 0.003, -0.602], [-2.085, 4.226, -0.602], [-10.426, 0.003, -0.602], [-10.426, 4.226, -0.602], [-6.256, 0.003, -0.602], [-6.256, 4.226, -0.602], [-4.17, 3.392, 0.602], [-4.17, 0.837, 0.602], [-12.511, 3.392, 0.602], [-12.511, 0.837, 0.602], [-8.341, 3.392, 0.602], [-8.341, 0.837, 0.602], [-12.511, 0.003, 3.01], [-12.511, 4.226, 3.01], [-8.341, 0.003, 3.01], [-8.341, 4.226, 3.01], [-4.17, 0.003, 3.01], [-4.17, 4.226, 3.01], [-2.085, 3.392, 4.214], [-2.085, 0.837, 4.214], [-10.426, 3.392, 4.214], [-10.426, 0.837, 4.214], [-6.256, 3.392, 4.214], [-6.256, 0.837, 4.214], [-10.335, 0.021, 6.599], [-10.438, 4.231, 6.655], [-6.265, 0.088, 6.7], [-6.166, 4.264, 6.636], [-2.136, -0.034, 6.583], [-2.066, 4.2, 6.588], [-8.27, 3.197, 7.381], [-0.021, 3.288, 7.716], [-4.097, 0.818, 7.872], [0.008, 0.757, 7.756], [-8.381, 0.82, 7.898], [-4.075, 3.348, 8.005], [-4.118, 5.504, 9.734], [-12.078, 6.691, 10.062], [-0.586, 3.992, 10.211], [-6.29, 0.187, 10.248], [-6.935, 3.006, 11.017], [-10.375, 2.431, 11.031], [-9.03, 5.613, 11.028], [-8.356, 1.146, 11.575], [-2.545, 0.501, 11.605], [-11.155, 4.606, 11.712], [-2.237, 4.619, 11.837], [-5.076, 1.495, 11.807], [-6.662, 5.26, 11.763], [-0.352, 2.136, 11.819], [-4.56, 3.911, 12.814], [-11.041, 0.36, 12.828], [-1.046, 6.38, 13.398], [-2.506, 2.153, 13.413], [-7.296, 2.941, 13.425], [-10.318, 2.953, 13.441], [-4.109, 6.474, 13.417], [-8.794, 5.463, 13.442], [-6.732, 0.413, 13.986], [-0.427, 3.849, 14.038], [-9.32, 1.243, 14.857], [-12.515, 1.316, 14.913], [-4.64, 2.142, 14.882], [-6.2, 4.712, 14.873], [-3.006, 4.734, 14.91], [-10.922, 5.498, 14.904], [-8.793, 3.81, 15.652], [-2.537, 0.48, 15.66], [-6.718, 2.112, 16.336], [-0.438, 5.543, 16.409], [-8.283, 6.352, 16.366], [-1.99, 3.014, 16.386], [-5.143, 6.38, 16.379], [-11.381, 2.986, 16.413], [-4.602, 3.844, 17.131], [-10.867, 0.443, 17.158], [-7.209, 4.655, 17.867], [-0.935, 1.316, 17.932], [-8.786, 2.114, 17.882], [-2.521, 5.554, 17.889], [-4.085, 1.308, 17.867], [-10.347, 4.665, 17.898], [-6.69, 0.426, 18.616], [-0.424, 3.856, 18.665], [-4.572, 5.53, 19.403], [-10.852, 2.148, 19.46], [-6.166, 2.969, 19.337], [-12.407, 6.407, 19.425], [-3.015, 3.002, 19.415], [-9.289, 6.359, 19.402], [-2.494, 0.472, 20.129], [-8.766, 3.819, 20.1]]}}], "notes_on_the_results": {"notes": ["in cell 1 the two interfaces together are rich in the semiconductor's anions, as the search could choose among a face's endings and add atoms; a real contact with fewer to draw on could have another barrier", "at electron barriers under 0.18 eV the Fermi level is inside r²SCAN's own conduction band, whose electrons may hold the barrier up", "a negative interface energy may mean that the two crystals gain by reacting, or may come from where a free chemical potential was put in its range. The barrier is that of the arrangements found, and another search could give a different one", "the search could add or remove atoms at the chemical potentials given, as if from a reservoir, and the interface energy includes what that gained; had the two crystals been their only source, with pure elements left over, the same cells would give 0.34 J/m², or less if those elements reacted in turn", "the calculated gap is 0.2 to 0.4 eV narrower than the measured one"]}, "run_times": ["structure search with the learned potential PET-MAD (149 atoms): 1,073 s on 16 vCPUs (AMD EPYC).", "r²SCAN relaxation in our DFT code (149 atoms): 394 s on 16 vCPUs (AMD EPYC).", "r²SCAN single point in our DFT code (149 atoms): 878 s on 16 vCPUs (Intel Xeon)."]}